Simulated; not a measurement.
{"formula": "BaAg2Au3", "space_group": "Cmcm", "property": "relaxed structure and formation energy", "method": {"name": "r²SCAN", "program": "our DFT code", "known_error": "On alloys and other crystals with few anions or none in our tests, it missed measured formation enthalpies by 0.05 eV per atom and volumes by 1.5% on average. Its competing phases and elements may have used any of our builds. Put on one zero, their energies agreed within 0.13 meV per atom in nine of ten, but about one magnetic run in fifty ended in another state."}, "notes": ["A learned potential took the relaxation's first steps, and DFT finished it. No distortion of lower symmetry was looked for, except any that an order of spins or orbitals brings, so the crystal may be unstable against one.", "The values with spin–orbit coupling rest on a further run, with no atom moved. All the others leave it out. In our tests on six compounds, our DFT code and VASP differed by 0.01 eV per atom on average in the coupling's effect on the formation energy.", "The hull is built from a list of measured and predicted phases of these elements, in the same method. Most of those were relaxed by a learned potential and then loosely by DFT, which in a few left the potential's cell as it was.", "In our tests the cohesive energies of 22 transition metals missed by 0.4 eV per atom on average, and a compound carries its elements' errors in proportion.", "The states at the Fermi level are averaged over about 0.1 eV.", "A label such as Au1 counts that element's sites, in the structure's order.", "The formation energy is relative to bcc Ba, fcc Ag and fcc Au.", "Our list of phases has no other structure of this formula, so none was compared."], "values": {"formation_energy_eV_per_atom": -0.405, "energy_above_hull_meV_per_atom": 39, "cohesive_energy_eV_per_atom": 3.41, "band_gap_eV": 0.0, "states_at_fermi_level_per_eV_per_atom": 0.34, "unenhanced_sommerfeld_coefficient_mJ_per_K2_per_mol_of_atoms": 0.79, "density_g_per_cm3": 11.01, "volume_Å3_per_atom": 23.74, "magnetic_order": "none", "formation_energy_with_spin_orbit_eV_per_atom": -0.393, "band_gap_with_spin_orbit_eV": 0.0, "states_at_fermi_level_with_spin_orbit_per_eV_per_atom": 0.35, "dimensions_of_bonding": 3, "is_polar": false, "nearest_neighbours_Å": {"Ag–Au": 2.77, "Au–Au": 2.8, "Ba–Au": 3.4}, "neighbours": {"Ba": "9 Au at 3.40 to 3.50 Å and 8 Ag (4 at 3.85 and 4 at 3.93 Å)", "Ag": "6 Au (2 at 2.77, 2 at 2.86 and 2 at 2.89 Å), 2 Ag at 2.77 Å and 4 Ba (2 at 3.85 and 2 at 3.93 Å) [distorted icosahedron]", "Au1": "4 Au (2 at 2.80 and 2 at 3.05 Å), 4 Ag at 2.86 Å and 3 Ba (1 at 3.40 and 2 at 3.50 Å)", "Au2": "4 Ag (2 at 2.77 and 2 at 2.89 Å), 3 Au (1 at 2.80 and 2 at 3.09 Å) and 3 Ba (1 at 3.43 and 2 at 3.47 Å)"}, "lowest_mixture_of_other_formulas": [{"formula": "Ag3Au", "space_group": "Pm-3m", "share_of_atoms": 0.444, "formation_energy_eV_per_atom": -0.059, "structure_is_from": "the Materials Project"}, {"formula": "BaAu2", "space_group": "P6/mmm", "share_of_atoms": 0.444, "formation_energy_eV_per_atom": -0.816, "structure_is_from": "the Materials Project"}, {"formula": "BaAu5", "space_group": "P6/mmm", "share_of_atoms": 0.111, "formation_energy_eV_per_atom": -0.486, "structure_is_from": "the Materials Project"}], "energy_above_that_mixture_meV_per_atom": 39}, "structure": {"cell": {"a": 10.898, "b": 9.426, "c": 5.545}, "sites": [["Ba", "4c", 0, 0.206, 0.25], ["Ag", "8e", 0.2775, 0, 0], ["Au", "4c", 0, 0.5669, 0.25], ["Au", "8g", 0.1896, 0.7666, 0.25]], "relaxed_in": "r²SCAN", "before_relaxation": {"source": "a calculated one from the Alexandria database", "space_group": "Cmcm", "cell": {"a": 10.987, "b": 9.57, "c": 5.59}, "sites": [["Ba", "4c", 0, 0.2064, 0.25], ["Ag", "8e", 0.2752, 0, 0], ["Au", "4c", 0, 0.5659, 0.25], ["Au", "8g", 0.1884, 0.7663, 0.25]]}}, "notes_on_the_results": {"notes": ["The relaxed crystal is itself among the listed phases, one from Alexandria.", "No lower state came from starting with parallel spins."]}, "run_times": {"relaxation_and_ground_state": ["The learned potential PET-MAD, first guess at the structure, which DFT may not use (12 atoms): 12 s on 4 vCPUs (AMD EPYC).", "Our DFT code, r²SCAN single point, 4 runs (12 atoms): from 7 s (36 k-points, spin-polarised) to 21 s (120 k-points, spin-polarised, light settings) on 4 vCPUs, summing to 52 s.", "Our DFT code, r²SCAN single point (12 atoms, 336 k-points): 8 s on 16 vCPUs (AMD EPYC).", "Our DFT code, r²SCAN relaxation (12 atoms, 128 k-points, 4 steps): 4 s on one H100 GPU.", "Our DFT code, r²SCAN single point with band energies (12 atoms, 180 k-points, bands at 141 k-points): 3 s on one H100 GPU.", "Our DFT code, r²SCAN single point with density of states (12 atoms, 64 k-points, 512-point k-mesh for the density of states): 25 s on 4 vCPUs (AMD EPYC 9R45).", "Our DFT code, r²SCAN+SOC single point with density of states (12 atoms, 64 k-points, 512-point k-mesh for the density of states): 4 s on one H100 GPU.", "Together these used 8.1 vCPU-minutes and 12 s of an H100."]}}